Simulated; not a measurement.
{"formula": "GdFe3(BO3)4", "space_group": "R32", "property": "relaxed structure and ground state", "method": {"name": "PBE+D3", "program": "dft", "in_general": "The crystal is relaxed with density functional theory in a plane-wave PAW code, using PBE+D3, with spin. That is PBE, a GGA functional, with the D3(BJ) correction for dispersion forces. DFT starts from a learned potential's guess (PET-MAD or PET-OMat) where that lies near the starting structure, and from the starting structure too where the guess goes far. A few collinear magnetic orders are tried wherever a moment survives, and the relaxation keeps the starting symmetry unless such an order lowers it. All this is at 0 K, for perfectly ordered crystals, without zero-point energy, spin–orbit coupling or a Hubbard U."}, "caution": "Some of these results are doubtful; see the notes after them.", "structure": {"cell": {"a": 9.61, "c": 7.617}, "sites": [["Gd", "3a", 0, 0, 0], ["Fe", "9d", 0.5481, 0, 0], ["B", "3b", 0, 0, 0.5], ["B", "9e", 0.4494, 0, 0.5], ["O", "9e", 0.593, 0, 0.5], ["O", "9e", 0.8561, 0, 0.5], ["O", "18f", 0.0234, 0.2106, 0.1825]], "relaxed_in": "PBE+D3", "starting_structure": "a measured one from the Crystallography Open Database", "before_relaxation": {"space_group": "R32", "cell": {"a": 9.52, "c": 7.544}, "sites": [["Gd", "3a", 0, 0, 0], ["Fe", "9d", 0.5499, 0, 0], ["B", "3b", 0, 0, 0.5], ["B", "9e", 0.4474, 0, 0.5], ["O", "9e", 0.5913, 0, 0.5], ["O", "9e", 0.8558, 0, 0.5], ["O", "18f", 0.0254, 0.2125, 0.1824]]}}, "values": {"volume_Å3_per_atom": 10.15, "density_g_per_cm3": 4.58, "formation_energy_eV_per_atom": -2.11, "band_gap_eV": 1.03, "least_direct_gap_eV": 1.06, "magnetic_order": "antiferromagnetic", "net_spin_moment_μB_per_formula_unit": 0.0, "largest_atomic_spin_moment_μB": 6.81}, "measured": ["Measured at 297 K: a = 9.520 Å and c = 7.544 Å (Klimin et al., Acta Crystallographica B, 2005; COD 2100206). The relaxed volume is 2.9% larger. In the measured cell, the relaxed fractional coordinates put every atom within 0.02 Å of its measured place."], "notes_on_the_results": {"notes": ["Relaxed GdFe₃(BO₃)₄: space group R32, 20 atoms in the primitive cell, 10.15 Å³ per atom, 4.58 g/cm³", "Neighbours: Gd has 6 O at 2.37 Å [distorted GdO₆ trigonal prism; 6 more O at 3.18 Å]. Fe has 6 O (2 at 1.98, 2 at 2.04 and 2 at 2.05 Å) [FeO₆ octahedron, angles 76 to 102°]. B1 and B2 have 3 O at 1.38 Å. O1 and O2 have 1 B at 1.38 Å and 2 Fe at 2.04 to 2.05 Å. O3 has 1 B at 1.38 Å, 1 Fe at 1.98 Å (B–O–Fe 131°) and 1 Gd at 2.37 Å. The shortest Fe–Fe distance is 3.22 Å and Gd–Fe 3.79 Å.", "Formation energy: −2.110 eV per atom, from hcp Gd (space group P6_3/mmc, antiferromagnetic in PBE+D3, unlike the real metal), ferromagnetic bcc Fe (space group Im-3m), α-rhombohedral B (space group R-3m) and O₂ molecules.", "D3's coefficients for Fe aren't steady in this crystal. As its lengths go from 85% to 102%, their change moves D3's energy by 26 meV per atom, by the program s-dftd3. In our tests of HSE06+D3, crystals in which it moved by over 8 meV per atom typically came out 2% larger in volume than in r²SCAN+rVV10, and others 3% smaller. So this cell and its energy may be false.", "Magnetism: antiferromagnetic, with no net moment. Fe spins are opposed in all of the Fe–Fe pairs at 3.22 Å and in all at 4.38 Å. Gd spins are opposed in all of the Gd–Gd pairs at 6.10 Å and in none at 7.52 Å. The spins form alternating (001) layers, 2.5 Å apart. The moments within atomic spheres, whose radii are about 0.4 of each atom's shortest bond and so grow with it, are Gd ±6.81, Fe ±3.77, O3 ±0.07 μB.", "This is the lowest state found from ten collinear starts. On the structure relaxed from parallel spins, rougher runs with fewer k-points give the states these energies in meV per Gd or Fe atom, by the share of pairs that are opposed: this order (all of Fe–Fe at 3.21 Å, all at 4.40 Å and all of Fe–Gd at 3.79 Å), −64; all of Fe–Fe at 3.21 Å, all at 4.40 Å and none of Fe–Gd at 3.79 Å, −62; all of Fe–Fe at 3.21 Å, 1/3 at 4.40 Å and 2/3 of Fe–Gd at 3.79 Å, −59; Fe opposed to Gd (none of Fe–Fe at 3.21 Å, none at 4.40 Å and all of Fe–Gd at 3.79 Å), −4.2; parallel, 0. With each relaxed and with the full k-points, this state lies 66 meV per Gd or Fe atom below parallel spins. The list leaves out further states, from −50 up.", "Band gap (PBE+D3): 1.03 eV, indirect. The least direct gap is 1.06 eV. That is in the zone of the magnetic cell, which is twice as large as the crystal's primitive cell and folds its bands."], "on_the_method": {"caveats": ["D3's coefficients for Fe aren't steady in this crystal. As its lengths go from 85% to 102%, their change moves D3's energy by 26 meV per atom, by the program s-dftd3. In our tests of HSE06+D3, crystals in which it moved by over 8 meV per atom typically came out 2% larger in volume than in r²SCAN+rVV10, and others 3% smaller. So this cell and its energy may be false.", "D3's coefficients change steeply with this crystal's size, which may have given it a false cell, energy, modulus or magnetic order."]}}, "run_times": {"this_calculation": ["PBE+D3 single point, 8 runs (spin-polarised): from 16 s (20 atoms, 4×4×4 k-mesh, light settings) to 34 s (40 atoms, 32 k-points, light settings) on 4 vCPUs, summing to 3.5 min.", "PBE+D3 single point, 5 runs (40 atoms, spin-polarised): from 11 s to 19 s (both of those: 32 k-points, light settings) on 16 vCPUs, summing to 80 s.", "PBE+D3 relaxation, 2 runs (spin-polarised): 13 s (40 atoms, 3×3×3 k-mesh, 6 steps) and 20 s (20 atoms, 100 k-points, 7 steps) on 16 vCPUs (AMD EPYC).", "PBE+D3 single point with band energies, 2 runs (40 atoms, 108 k-points, spin-polarised): 53 s (bands at 43 k-points) and 58 s (bands at 48 k-points) on 16 vCPUs (Intel Xeon).", "s-dftd3, D3 dispersion energies at several volumes (20 atoms): 1 s on 4 vCPUs (AMD EPYC).", "Together these used 74 vCPU-minutes."]}}